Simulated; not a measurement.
{"formula": "HgCd2O3", "space_group": "R-3m", "property": "Seebeck coefficient against doping and temperature", "of": {"carriers": "electrons"}, "method": {"name": "Boltzmann equation at a constant relaxation time, on r²SCAN's bands with spin–orbit coupling", "program": "The DFT code and BoltzTraP2 26.3.1", "known_error": "In our tests on 18 doped crystals with gaps under 1 eV in r²SCAN, it missed 76 measured coefficients by 24 μV/K in the median, and nine in ten by under 100."}, "notes": ["BoltzTraP2 interpolated the bands from 329 k-points that symmetry leaves distinct, and misses further points near the edges by about 2 meV.", "The undoped values hang on the gap, and the coefficient above all on the assumption that electrons and holes have the same relaxation time. At 300 K they hold only for a perfect crystal, since a real one's defects can outnumber so few carriers. At 300 K the coefficient can be tens of μV/K off, since the sums count no state over 18 kT from the Fermi level.", "Each mass is that of one parabolic band with as many electrons and the same conductivity or Seebeck coefficient. Those are of the electrons alone, and count the undoped crystal's own among them.", "The values without an axis are for grains of all orientations side by side.", "While one sign of carrier conducts, the coefficient depends on how the relaxation time changes with energy, and not on its length. The second set of values has scattering in proportion to the density of states, which in doped crystals missed measurements by more, nearly always falling short, and sometimes had the wrong sign.", "The highest power factor is sought among the dopings of 10¹⁷ to 10²¹ per cm³ that give the coefficient the carriers' own sign, and leave the Fermi level within 0.5 eV of the gap.", "Doping only moves the Fermi level in the static crystal's bands, which is crude at 10²¹ per cm³. Phonon drag and polarons are left out, and whether the crystal can be so doped or so heated isn't calculated.", "The remaining notes are on the crystal's structure and ground state.", "The gap of an oxide of Zn, Cd, In or tetravalent Sn in r²SCAN is often half the real one."], "caution": "Some of these results are doubtful; see the notes after them.", "structure": {"cell": {"a": 3.42, "c": 26.827}, "sites": [["Hg", "3a", 0, 0, 0], ["Cd", "6c", 0, 0, 0.2161], ["O", "3b", 0, 0, 0.5], ["O", "6c", 0, 0, 0.0736]], "relaxed_in": "r²SCAN", "starting_structure": "a calculated one from the Alexandria database"}, "values": {"net_doping_per_cm3": [1e+18, 1e+19, 1e+20, 1e+21], "seebeck_coefficient_microvolt_per_K": {"300 K": [-290, -119, -32, null], "600 K": [-268, -193, -64, null], "900 K": [-138, -180, -93, null]}, "seebeck_coefficient_with_scattering_by_density_of_states_microvolt_per_K": {"300 K": [-239, -81, -14, null], "600 K": [-289, -144, -31, null], "900 K": [-208, -167, -49, null]}, "seebeck_coefficient_by_axis_microvolt_per_K": {"a": {"300 K": [-289, -118, -31, null], "600 K": [-255, -190, -62, null], "900 K": [-115, -169, -91, null]}, "c": {"300 K": [-292, -121, -34, null], "600 K": [-288, -196, -67, null], "900 K": [-177, -196, -97, null]}}, "conductivity_over_relaxation_time_1e18_per_ohm_m_s": {"300 K": [0.13, 1.3, 10, null], "600 K": [0.21, 1.2, 10, null], "900 K": [1.1, 1.6, 10, null]}, "conductivity_over_relaxation_time_by_axis_1e18_per_ohm_m_s": {"a": {"300 K": [0.12, 1.2, 9.3, null], "600 K": [0.19, 1.1, 9.1, null], "900 K": [0.99, 1.5, 8.9, null]}, "c": {"300 K": [0.15, 1.5, 13, null], "600 K": [0.24, 1.4, 12, null], "900 K": [1.2, 1.9, 12, null]}}, "undoped_seebeck_coefficient_microvolt_per_K": {"300 K": -445, "600 K": -198, "900 K": -128}, "undoped_seebeck_coefficient_with_scattering_by_density_of_states_microvolt_per_K": {"300 K": -709, "600 K": -330, "900 K": -213}, "undoped_seebeck_coefficient_by_axis_microvolt_per_K": {"a": {"300 K": -414, "600 K": -173, "900 K": -102}, "c": {"300 K": -498, "600 K": -241, "900 K": -171}}, "undoped_conductivity_over_relaxation_time_1e18_per_ohm_m_s": {"300 K": 0.00062, "600 K": 0.14, "900 K": 1.0}, "undoped_conductivity_over_relaxation_time_by_axis_1e18_per_ohm_m_s": {"a": {"300 K": 0.00059, "600 K": 0.13, "900 K": 0.95}, "c": {"300 K": 0.00067, "600 K": 0.16, "900 K": 1.1}}, "undoped_carriers_of_each_sign_per_cm3": {"300 K": 3800000000000000.0, "600 K": 9.5e+17, "900 K": 7.4e+18}, "fermi_level_above_the_conduction_band_bottom_eV": {"300 K": [-0.02, 0.07, 0.33, null], "600 K": [-0.07, 0.04, 0.32, null], "900 K": [-0.03, 0.03, 0.31, null]}, "conductivity_mass_in_electron_masses": {"300 K": [0.21, 0.22, 0.27, null], "600 K": [0.23, 0.23, 0.28, null], "900 K": [0.24, 0.25, 0.28, null]}, "seebeck_mass_in_electron_masses": {"300 K": [0.2, 0.21, 0.23, null], "600 K": [0.21, 0.21, 0.24, null], "900 K": [0.22, 0.22, 0.24, null]}, "highest_power_factor_over_relaxation_time_1e10_W_per_m_K2_s": {"300 K": 1.8, "600 K": 5.0, "900 K": 9.0}, "doping_at_that_power_factor_per_cm3": {"300 K": 8e+18, "600 K": 3e+19, "900 K": 6e+19}, "seebeck_coefficient_at_that_power_factor_microvolt_per_K": {"300 K": -131, "600 K": -131, "900 K": -118}, "gap_of_these_bands_eV": 0.46}, "ground_state": {"method": "r²SCAN", "program": "dft", "energy_above_hull_meV_per_atom": 7, "magnetic_order": "none"}, "notes_on_the_results": {"notes": ["The undoped crystal's own electrons and holes change the coefficient by 10 μV/K or more up to 10¹⁸ per cm³ at 600 K and up to 10¹⁹ at 900 K, and the second set's often at heavier doping and lower temperature too. Those values hang on the gap, and on giving electrons and holes the same relaxation time. r²SCAN usually makes a gap too narrow. HSE06 gives these bands a gap of 1.35 eV.", "The bands have a gap of 0.46 eV, against a gap of 0.43 eV without spin–orbit coupling.", "Within 0.3 eV of their bottom, the conduction bands have minima at Γ (one valley).", "A null Seebeck coefficient at one doping is where the Fermi level would lie over 0.5 eV beyond the gap, which wasn't calculated."]}, "run_times": {"this_property": ["r²SCAN+SOC single point with band energies, 3 runs (6 atoms, 242 k-points): from 26 s (bands at 200 k-points) to 30 s (bands at 105 k-points) on 4 vCPUs (Intel Xeon), summing to 84 s.", "BoltzTraP2, band interpolation and Boltzmann transport (6 atoms, 7 bands, 329 irreducible k-points): 7 s on 4 vCPUs (Intel Xeon).", "BoltzTraP2, band interpolation and search for valleys (6 atoms, 7 bands, 329 irreducible k-points): 5 s on 4 vCPUs (AMD EPYC).", "Together these used 6.4 vCPU-minutes."]}}